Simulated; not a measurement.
{"formula": "KMgNiAtO6", "space_group": "P312", "property": "band gap", "method": {"name": "HSE06, without phonons or spin–orbit coupling, but for the values that name the coupling", "program": "dft", "known_error": "In our tests on 44 magnetic insulators of 3d metals, HSE06 missed the measured gap, mostly an edge of absorption, by 0.7 eV on average, and was usually too wide."}, "notes": ["Whether the gap is direct is judged in the zone of the magnetic cell, which is twice as large as the crystal's primitive cell and folds its bands.", "That is with the moments along c, and is only an estimate, since a magnet's band edges may be other states in the two methods.", "The remaining notes are on the crystal's structure and ground state.", "Nearly all the compounds of At from which the hull is built are copies of like elements' compounds, so a missing competing phase is likelier than usual.", "Spin–orbit coupling, left out unless a result names it, is strong in At. In our r²SCAN tests it raised four astatides' formation energies by 0.2 eV per At atom, lowered KAtF₄'s by as much, and narrowed the astatides' gaps by up to 0.9 eV.", "r²SCAN+U can choose the wrong magnetic order, or give one to a crystal that really has none."], "structure": {"cell": {"a": 5.311, "c": 6.522}, "sites": [["K", "1a", 0, 0, 0], ["Mg", "1b", 0, 0, 0.5], ["Ni", "1d", "1/3", "2/3", 0.5], ["At", "1f", "2/3", "1/3", 0.5], ["O", "6l", 0.3454, 0.0119, 0.6622]], "relaxed_in": "r²SCAN+U (U = 2.4 eV on Ni)", "starting_structure": "a guess, made by putting other elements into another crystal's structure, with its cell estimated from like compounds, by learned potentials and a fit to DFT's volumes"}, "values": {"band_gap_eV": 2.43, "gap_type": "direct", "least_direct_gap_eV": 2.43, "band_gap_with_spin_orbit_eV": 2.46, "sizes_of_the_largest_moments_within_atomic_spheres_μB": {"Ni": 1.72}}, "ground_state": {"method": "r²SCAN+U", "program": "dft", "energy_above_hull_meV_per_atom": 84, "band_gap_eV": 1.42, "band_gap_with_spin_orbit_eV": 1.45, "magnetic_order": "antiferromagnetic"}, "notes_on_the_results": {"notes": ["The gap with spin–orbit coupling is HSE06's, plus the 0.03 eV that the coupling adds to the gap in r²SCAN+U on this structure."]}, "run_times": {"this_property": ["HSE06 single point with band energies (20 atoms, 30 k-points, bands at 6 k-points, spin-polarised): 5.2 min on 16 vCPUs (Intel Xeon)."]}}